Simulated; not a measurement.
{"formula": "V3MnFe2", "space_group": "P4/mmm", "property": "orbital make-up of the electronic states", "method": {"name": "r²SCAN, with Löwdin's projections of the states", "program": "our DFT code", "known_error": "In our tests on 61 crystals, our DFT code and VASP agreed within 0.05 eV on a centre and 1 point on a share nine times in ten, but another choice of orbitals often changes a share by 10 to 60% of itself, and typically moves a centre by 0.1 eV, or by 0.3 for an early metal's d and 0.7 for a metal's p."}, "notes": ["Our DFT code projects the states on free atoms' orbitals, made orthogonal by Löwdin's method, and our own script averages over energy, so counts and shares are approximate.", "A shell's centre is the mean energy of the middle 80% of its filled states, over all its element's atoms, and its marks are the means around their 10% and 90% points. Its count includes its share of the bonds, so a formally empty shell has one too.", "Energies are from the Fermi level, and states are counted down to −12 eV, or −17 for V 3d. A shell may have gaps between its marks, so its centre is a mean and needn't be a level. Weight in a distant band can pull a mark far out, and the centre too.", "Densities of states are of both spins, and are converged to about 5%, except beside narrow peaks and in dips. Those at the Fermi level are averaged over about 0.1 eV, so beside a steep edge they take in its tail.", "The rest of the states lies in shells that aren't named, such as most elements' outer s, or in no orbital, as between the atoms. Most metals' empty p shells aren't projected on, so their neighbours' counts and shares take in part of that weight.", "The remaining notes are on the crystal's structure and ground state.", "r²SCAN puts the magnetic metals Cr, Fe and Co too low in energy beside many of their compounds, so one that has been made can seem unstable, most of all where that element is among its competing phases.", "r²SCAN can give a metal moments that are too large, or that the real one lacks, and can choose the wrong order.", "r²SCAN's large moments on V made several metals' volumes over 5% too large in our tests."], "structure": {"cell": {"a": 2.969, "c": 8.936}, "sites": [["V", "1a", 0, 0, 0], ["V", "2g", 0, 0, 0.3297], ["Mn", "1d", 0.5, 0.5, 0.5], ["Fe", "2h", 0.5, 0.5, 0.167]], "relaxed_in": "r²SCAN", "starting_structure": "a calculated one from the Alexandria database"}, "values": {"filled_shells": {"V 3d": {"electrons_per_atom": 3.9, "centre_eV": -2.26, "lower_mark_eV": -4.1, "upper_mark_eV": -0.7}, "Mn 3d": {"electrons_per_atom": 5.8, "centre_eV": -2.74, "lower_mark_eV": -4.0, "upper_mark_eV": -1.2}, "Fe 3d": {"electrons_per_atom": 6.7, "centre_eV": -3.28, "lower_mark_eV": -4.6, "upper_mark_eV": -1.5}}, "states_at_the_fermi_level_per_eV_per_atom": 0.46, "mean_states_per_eV_per_atom_in_ranges_from_the_fermi_level": {"−1.5 to 0 eV": 0.79, "−0.3 to 0 eV": 0.5, "0 to 0.3 eV": 0.66, "0 to 1.5 eV": 1.33}, "shares_at_the_fermi_level_percent": {"V 3d": 50, "Fe 3d": 20, "Mn 3d": 9, "the rest": 20}, "states_at_the_fermi_level_per_eV_per_atom_of_its_element": {"V 3d": 0.46, "Mn 3d": 0.26, "Fe 3d": 0.27}}, "ground_state": {"method": "r²SCAN", "program": "our DFT code", "energy_above_hull_meV_per_atom": 29, "magnetic_order": "ferrimagnetic"}, "notes_on_the_results": {"notes": ["Within 1.5 eV of the Fermi level the density of states, per eV and atom and averaged over about 0.1 eV, is highest (2.01) at the upper end of that range. Within 1.5 eV of the Fermi level it is lowest (0.43) at −0.05 eV."]}, "run_times": {"this_property": ["Our DFT code, r²SCAN single point with density of states (6 atoms, 576 k-points, 3,872-point k-mesh for the density of states, spin-polarised): 25 s on 16 vCPUs (AMD EPYC)."]}}